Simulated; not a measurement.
{"formula": "CdS", "space_group": "F-43m", "property": "sound speeds, the Debye temperature, and rough estimates of the thermal conductivity", "method": {"name": "Christoffel's equation for sound, starting from the crystal as relaxed in revPBE+D3", "program": "dft", "run_in": "revPBE+D3", "by_quantity": ["Debye temperature, longitudinal speed of sound, transverse speed of sound: revPBE+D3, from the elastic constants"], "in_general": "The elastic constants, from strained cells in the ground state's own method, give the speeds and the Debye temperature. Cahill's model gives the conductivity of a glass, and Slack's formula a rough one for the crystal, with no scattering calculated and the anharmonicity guessed from Poisson's ratio. In our test on 51 measured crystals, with r²SCAN's elastic constants, Slack's was typically off by a factor of 2.6, either way. The ground state's own program gives the stresses. Our own scripts fit the elastic constants to them, and apply the published formulas."}, "values": {"longitudinal_sound_speed_of_a_polycrystal_in_km/s": 4.0, "shear_sound_speed_of_a_polycrystal_in_km/s": 1.7, "Debye_mean_of_the_sound_speeds_in_km/s": 1.89, "highest_sound_speed_in_any_direction_in_km/s": 4.27, "lowest_sound_speed_in_any_direction_in_km/s": 1.2, "acoustic_impedance_of_a_polycrystal_in_MRayl": 19.3, "Debye_temperature_from_the_elastic_constants_in_K": 193, "least_lattice_thermal_conductivity_at_300_K_by_Cahill's_model_in_W/(m_K)": 0.46, "lattice_thermal_conductivity_at_300_K_by_Slack's_formula_in_W/(m_K)": 1.5}, "structure": {"cell": {"a": 5.835}, "sites": [["Cd", "4a", 0, 0, 0], ["S", "4c", 0.25, 0.25, 0.25]], "relaxed_in": "revPBE+D3", "starting_structure": "a measured one from the Crystallography Open Database"}, "notes_on_the_results": {"notes": ["Sound, from the elastic constants by the DFT code's revPBE+D3: in a polycrystal 4.00 km/s lengthwise and 1.70 in shear, from a bulk modulus of 58.9 GPa, a shear modulus of 13.9 GPa and a density of 4.83 g/cm³. Its acoustic impedance is 19.3 MRayl.", "The three waves' speeds in km/s are 3.76, 2.13 and 2.13 along a. Over all directions they range from 1.20 to 4.27.", "Debye temperature: 193 K, from a mean speed of 1.89 km/s, which is over the single crystal's directions and weights the slowest waves most.", "Cahill's model gives 0.46 W/(m K) at 300 K for the conductivity that its lattice would have as a glass, which is roughly the least that it could have.", "Slack's formula gives 1.5 W/(m K) at 300 K, for 2 atoms in the primitive cell and a Grüneisen parameter of 2.52, which is only guessed from Poisson's ratio, 0.39. No scattering of phonons was calculated."]}, "run_times": {"this_calculation": ["revPBE+D3 relaxation in a fixed cell for the elastic constants, 2 runs (2 atoms, 7×7×7 k-mesh, 3 steps): 9 s each on 4 vCPUs (Intel Xeon)."]}}